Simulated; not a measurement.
{"formula": "Mn2GeO4", "space_group": "Pbam", "property": "infrared spectrum", "method": {"name": "r²SCAN+U (U = 1.7 eV on Mn), from the harmonic vibrations at Γ and the Born charges, with those charges from Berry phases, and with the electronic permittivity in HSE06", "program": "dft", "known_error": "In our tests of r²SCAN on 200 measured infrared and Raman lines of 41 crystals, half of the frequencies were within 1.6% and nine in ten within 7%, soft ones worst, but no intensity was compared with a measurement; none of those tests was on a magnet."}, "notes": ["By symmetry, the optical modes are 6Ag + 6B1g + 3B2g + 3B3g, seen in Raman spectra alone; 3B1u + 7B2u + 7B3u, seen in infrared spectra alone; and 4Au, seen in neither.", "Only a few kinds of bond are examined in naming a mode's motion, so it may also stretch others.", "The lines are at their harmonic, transverse frequencies. Stability away from Γ wasn't calculated. Intensities are areas, averaged over directions and for a mole of the formula as it's written. A relative one has the largest as 100, and is null where symmetry forbids the line. Brackets give the direction of the field that is absorbed. Only the main shares of the kinetic energy are given.", "The remaining notes are on the crystal's structure and ground state.", "The measured crystal that matches it was made under high pressure, and may be only metastable at normal pressure.", "A real form can lie above another if it is made at high pressure or temperature. DFT can also misrank two forms, as r²SCAN puts rutile above anatase, and hcp Co above bcc.", "In our tests on oxides of divalent Mn or Ni, the gap in r²SCAN with a U was mostly too narrow, by up to 1.8 eV.", "r²SCAN+U can choose the wrong magnetic order, or give one to a crystal that really has none."], "caution": "Some of these results are doubtful; see the notes after them.", "values": {"infrared_active_lines": 17, "strongest_line_cm-1": 332, "its_intensity_km_per_mol": 1622, "total_intensity_km_per_mol": 4799, "highest_polar_longitudinal_frequency_cm-1": 682, "lines": [{"frequency_cm-1": 117, "symmetry": "Au", "relative_intensity": null, "raman_active": false, "kinetic_energy": "Ge 69%, O 24%"}, {"frequency_cm-1": 121, "symmetry": "Ag", "relative_intensity": null, "raman_active": true, "kinetic_energy": "Mn 59%, O 41%"}, {"frequency_cm-1": 125, "symmetry": "B2g", "relative_intensity": null, "raman_active": true, "kinetic_energy": "Mn 93%"}, {"frequency_cm-1": 134, "symmetry": "B2u (∥ b)", "relative_intensity": 3, "raman_active": false, "kinetic_energy": "Ge 44%, O 29%, Mn 27%"}, {"frequency_cm-1": 155, "symmetry": "B3g", "relative_intensity": null, "raman_active": true, "kinetic_energy": "Mn 100%"}, {"frequency_cm-1": 158, "symmetry": "B3u (∥ a)", "relative_intensity": 0, "raman_active": false, "kinetic_energy": "Mn 93%"}, {"frequency_cm-1": 159, "symmetry": "Au", "relative_intensity": null, "raman_active": false, "kinetic_energy": "Mn 92%"}, {"frequency_cm-1": 167, "symmetry": "B1u (∥ c)", "relative_intensity": 0, "raman_active": false, "kinetic_energy": "Ge 51%, Mn 44%"}, {"frequency_cm-1": 189, "symmetry": "B3u (∥ a)", "relative_intensity": 2, "raman_active": false, "kinetic_energy": "Ge 60%, O 35%"}, {"frequency_cm-1": 196, "symmetry": "Ag", "relative_intensity": null, "raman_active": true, "kinetic_energy": "Mn 82%, O 18%"}, {"frequency_cm-1": 209, "symmetry": "B1g", "relative_intensity": null, "raman_active": true, "kinetic_energy": "Mn 87%"}, {"frequency_cm-1": 220, "symmetry": "B2u (∥ b)", "relative_intensity": 26, "raman_active": false, "kinetic_energy": "Mn 51%, O 25%, Ge 24%"}, {"frequency_cm-1": 221, "symmetry": "Ag", "relative_intensity": null, "raman_active": true, "kinetic_energy": "Mn 57%, O 43%"}, {"frequency_cm-1": 253, "symmetry": "B3u (∥ a)", "relative_intensity": 29, "raman_active": false, "kinetic_energy": "Mn 54%, Ge 26%, O 20%"}, {"frequency_cm-1": 273, "symmetry": "B1g", "relative_intensity": null, "raman_active": true, "kinetic_energy": "Mn 91%"}, {"frequency_cm-1": 289, "symmetry": "B2u (∥ b)", "relative_intensity": 3, "raman_active": false, "kinetic_energy": "Mn 59%, O 23%, Ge 17%"}, {"frequency_cm-1": 291, "symmetry": "B1g", "relative_intensity": null, "raman_active": true, "kinetic_energy": "O 84%, Mn 16%"}, {"frequency_cm-1": 310, "symmetry": "Au", "relative_intensity": null, "raman_active": false, "kinetic_energy": "O 79%, Ge 21%", "motion": "stretches Ge–O"}, {"frequency_cm-1": 332, "symmetry": "B1u (∥ c)", "relative_intensity": 100, "raman_active": false, "kinetic_energy": "O 73%, Ge 18%", "motion": "stretches Ge–O"}, {"frequency_cm-1": 332, "symmetry": "B3g", "relative_intensity": null, "raman_active": true, "kinetic_energy": "O 100%"}, {"frequency_cm-1": 353, "symmetry": "B2g", "relative_intensity": null, "raman_active": true, "kinetic_energy": "O 100%", "motion": "stretches Ge–O"}, {"frequency_cm-1": 370, "symmetry": "B3g", "relative_intensity": null, "raman_active": true, "kinetic_energy": "O 100%"}, {"frequency_cm-1": 392, "symmetry": "B3u (∥ a)", "relative_intensity": 16, "raman_active": false, "kinetic_energy": "O 90%"}, {"frequency_cm-1": 395, "symmetry": "B2g", "relative_intensity": null, "raman_active": true, "kinetic_energy": "O 93%"}, {"frequency_cm-1": 425, "symmetry": "B2u (∥ b)", "relative_intensity": 31, "raman_active": false, "kinetic_energy": "Ge 45%, O 39%, Mn 15%"}, {"frequency_cm-1": 430, "symmetry": "B3u (∥ a)", "relative_intensity": 44, "raman_active": false, "kinetic_energy": "O 57%, Ge 42%", "motion": "stretches Ge–O"}, {"frequency_cm-1": 439, "symmetry": "Au", "relative_intensity": null, "raman_active": false, "kinetic_energy": "O 97%", "motion": "stretches Ge–O"}, {"frequency_cm-1": 449, "symmetry": "Ag", "relative_intensity": null, "raman_active": true, "kinetic_energy": "O 97%"}, {"frequency_cm-1": 457, "symmetry": "B1u (∥ c)", "relative_intensity": 0, "raman_active": false, "kinetic_energy": "O 97%", "motion": "stretches Ge–O"}, {"frequency_cm-1": 462, "symmetry": "B2u (∥ b)", "relative_intensity": 23, "raman_active": false, "kinetic_energy": "O 67%, Ge 31%", "motion": "stretches Ge–O"}, {"frequency_cm-1": 517, "symmetry": "Ag", "relative_intensity": null, "raman_active": true, "kinetic_energy": "O 100%", "motion": "stretches Ge–O"}, {"frequency_cm-1": 520, "symmetry": "B2u (∥ b)", "relative_intensity": 0, "raman_active": false, "kinetic_energy": "O 96%"}, {"frequency_cm-1": 532, "symmetry": "B1g", "relative_intensity": null, "raman_active": true, "kinetic_energy": "O 100%"}, {"frequency_cm-1": 550, "symmetry": "B3u (∥ a)", "relative_intensity": 10, "raman_active": false, "kinetic_energy": "O 94%"}, {"frequency_cm-1": 596, "symmetry": "B1g", "relative_intensity": null, "raman_active": true, "kinetic_energy": "O 97%", "motion": "stretches Ge–O"}, {"frequency_cm-1": 607, "symmetry": "B2u (∥ b)", "relative_intensity": 8, "raman_active": false, "kinetic_energy": "O 94%", "motion": "stretches Ge–O"}, {"frequency_cm-1": 646, "symmetry": "B3u (∥ a)", "relative_intensity": 0, "raman_active": false, "kinetic_energy": "O 77%, Ge 22%", "motion": "stretches Ge–O"}, {"frequency_cm-1": 670, "symmetry": "B1g", "relative_intensity": null, "raman_active": true, "kinetic_energy": "O 98%", "motion": "stretches Ge–O"}, {"frequency_cm-1": 673, "symmetry": "Ag", "relative_intensity": null, "raman_active": true, "kinetic_energy": "O 100%", "motion": "stretches Ge–O"}]}, "structure": {"cell": {"a": 5.251, "b": 9.352, "c": 2.943}, "sites": [["Mn", "4g", 0.0609, 0.3235, 0], ["Ge", "2b", 0, 0, 0.5], ["O", "4g", 0.2302, 0.0431, 0], ["O", "4h", 0.1303, 0.8139, 0.5]], "relaxed_in": "r²SCAN+U (U = 1.7 eV on Mn)", "starting_structure": "a measured one from the Crystallography Open Database"}, "ground_state": {"method": "r²SCAN+U", "program": "dft", "energy_above_hull_meV_per_atom": 17, "magnetic_order": "antiferromagnetic"}, "notes_on_the_results": {"notes": ["The field's k-mesh was a little too coarse. So HSE06's response is corrected by half of the change that PBEsol+U shows from that mesh to a converged one, since HSE06's electronic permittivity changed by about that share in our tests. Uncorrected, the mean electronic permittivity is 4.14. In our tests HSE06's electronic permittivity was 5% below the measured one in MnO, and 7 to 25% below PBEsol+U's in four oxides.", "The Born charges, as means over directions and each element's atoms, are 2.42 for Mn, 3.92 for Ge and −2.19 for O.", "The remaining notes are on the crystal's structure and ground state.", "The crystal lies 17 meV per atom above another structure of this formula, a measured one (COD 9000261) in space group Imma.", "In rougher runs, whose k-points may differ, another magnetic order has nearly the lowest one's energy, and a gap in r²SCAN+U that is about 0.7 eV wider."]}, "run_times": {"this_property": ["r²SCAN+U finite-difference Γ-point phonons with their ground state (28 atoms, 75 k-points, spin-polarised): 13 min on 16 vCPUs (AMD EPYC).", "r²SCAN+U single point with Berry-phase polarisation, 15 runs (28 atoms, 90 k-points, spin-polarised): 98 s to 4.7 min each on 16 vCPUs (AMD EPYC), summing to 46 min.", "HSE06 single point (28 atoms, 18 k-points, spin-polarised): 33 s on 16 vCPUs (AMD EPYC).", "HSE06 DFPT permittivity and Born charges with their ground state (28 atoms, 18 k-points, spin-polarised): 25 min on 32 vCPUs (AMD EPYC).", "PBEsol+U single point (28 atoms, 36 k-points, spin-polarised): 26 s on 4 vCPUs (Intel Xeon Platinum 8259CL).", "PBEsol+U single point (28 atoms, 144 k-points, spin-polarised): 14 s on 16 vCPUs (AMD EPYC).", "PBEsol+U single point with band energies, 2 runs (28 atoms, 144 k-points, spin-polarised): 18 s (bands at 16 k-points) and 31 s (bands at 73 k-points) on 16 vCPUs (AMD EPYC).", "PBEsol+U DFPT permittivity and Born charges with their ground state (28 atoms, 18 k-points, spin-polarised): 1.9 min on 16 vCPUs (AMD EPYC).", "PBEsol+U DFPT permittivity and Born charges with their ground state (28 atoms, 72 k-points, 144-point k-mesh for the field's response in a reduced basis, spin-polarised): 8.3 min on 32 vCPUs (AMD EPYC).", "Together these used 34 vCPU-hours."]}}